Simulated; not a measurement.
{"material": "amorphous Al₀.₇Si₀.₃O₁N₀.₄₃ on GaN", "family": "amorphous insulators on GaN and silicon carbide", "design": {"channel": "GaN", "host": "Al", "guest": "Si", "share": 0.3, "nitrogen": 0.3}, "what": "one cell of amorphous Al₀.₇Si₀.₃O₁N₀.₄₃", "formula": "Al37N23O53Si16", "method": "Quenched from the melt with the learned potential PET-MAD, which also gave the vibrations, and relaxed with its cell in r²SCAN (our DFT code). The gap with vibrations is from one snapshot, so its difference from the gap at rest is noisy. A gap is at Γ. It passes over one filled level for every 20 anions, and up to as many empty ones that are spread over fewer than ten atoms. The optical permittivity is from r²SCAN in VASP.", "check_against_measurements": {"summary": "Barriers for holes were compared with 18 photoemission values from three groups, mostly of simple oxides on GaN. A change of insulator within one group's values was 0.63 eV off, against 1.03 eV for predicting no change, but among the metal oxides alone it was hardly better than predicting no change. Barriers for electrons failed the same check (1.6 eV off, no better than no change), and oxynitrides, the interface's own dipole and the other properties are unchecked.", "properties": {"barrier for holes": {"bar": "missed, with an error in a change of 0.63 eV, where 0.5 was allowed and predicting no change gives 1.03", "least_change_taken_as_resolved": "0.65 eV"}}, "failed": {"barrier for electrons": "an error in a change of 1.63 eV, against a bar of 0.50 and 1.60 for predicting no change"}}, "known_limit": "Against 12 measured cases on GaN and SiC, ten of this method's conduction edges were within about 0.8 eV, as often high as low. MgO's was about 3 eV too low, and that of an oxide of Al and Ti 1.5 eV too high. So a change in the barrier for electrons between insulators was no better than predicting none.", "caveats": ["By our own rule, a cell is partly crystallised if its cations' strongest Bragg peak is over half a perfect crystal's. Glassy ones have 0.15 to 0.4 of it, and some lie between.", "The hybrid's gaps of these glasses can miss those of real films by about 2 eV either way. Silica's is 9.9 eV against a measured 8.9 (Afanas'ev and Stesmans, 2000), and MgO's barriers on GaN are 2.3 eV for holes and 0.1 for electrons, against a measured 1.2 and 2.8 (Supardan and colleagues, 2019)."], "quench_ps": 14.1, "partly_crystallised": false, "gap_ev": {"r2scan": 3.572, "hse06": 4.497, "dielectric_dependent_pbe0": 6.098, "dielectric_dependent_pbe0_with_vibrations": 6.041}, "cations": {"Al": {"anions_around": 4.243, "median_bond_angstrom": 1.828}, "Si": {"anions_around": 4.0, "median_bond_angstrom": 1.684}}, "largest_force_left_ev_angstrom": 0.048, "structure_from_learned_potential": {"lattice_angstrom": [[11.742, 0.0, 0.0], [0.0, 11.742, 0.0], [0.0, 0.0, 11.742]], "sites_fractional": [["O", 0.9857, 0.1482, 0.6318], ["Si", 0.9829, 0.5044, 0.4418], ["O", 0.7047, 0.3875, 0.2791], ["Al", 0.9461, 0.0646, 0.7521], ["O", 0.9009, 0.1341, 0.058], ["O", 0.1317, 0.7344, 0.6985], ["O", 0.9795, 0.9031, 0.9907], ["O", 0.9717, 0.9203, 0.748], ["Al", 0.7067, 0.5134, 0.3685], ["Al", 0.5614, 0.8939, 0.8953], ["O", 0.1994, 0.2145, 0.8073], ["O", 0.3297, 0.3304, 0.0774], ["N", 0.5925, 0.4077, 0.0121], ["O", 0.2049, 0.4748, 0.1581], ["Si", 0.7012, 0.4605, 0.7144], ["O", 0.0612, 0.8568, 0.3758], ["Al", 0.6016, 0.8527, 0.1439], ["O", 0.0916, 0.3145, 0.974], ["Al", 0.0525, 0.0928, 0.5128], ["Al", 0.5445, 0.5831, 0.0708], ["Al", 0.838, 0.1544, 0.1933], ["Al", 0.0486, 0.2808, 0.3149], ["Si", 0.4065, 0.8255, 0.5495], ["Al", 0.8896, 0.2664, 0.6652], ["Al", 0.3588, 0.685, 0.2195], ["Al", 0.3788, 0.7673, 0.9992], ["N", 0.1456, 0.9872, 0.5564], ["Al", 0.5182, 0.5622, 0.5601], ["Si", 0.4261, 0.7123, 0.7827], ["Al", 0.7225, 0.7868, 0.3299], ["O", 0.6744, 0.0546, 0.4508], ["N", 0.0778, 0.4182, 0.3746], ["O", 0.4201, 0.4366, 0.5947], ["O", 0.9888, 0.7912, 0.5672], ["Al", 0.7892, 0.2289, 0.9939], ["O", 0.3282, 0.1669, 0.2434], ["O", 0.4955, 0.3247, 0.234], ["O", 0.8098, 0.1313, 0.744], ["N", 0.7074, 0.5867, 0.0602], ["Al", 0.1919, 0.915, 0.4298], ["Si", 0.8107, 0.0749, 0.4215], ["N", 0.4665, 0.9511, 0.5171], ["N", 0.1886, 0.5296, 0.7766], ["O", 0.7392, 0.7968, 0.1638], ["Al", 0.5119, 0.2965, 0.6516], ["Al", 0.6333, 0.3337, 0.1568], ["Al", 0.0122, 0.7502, 0.0534], ["Al", 0.0856, 0.6642, 0.5661], ["O", 0.8193, 0.3732, 0.9916], ["Si", 0.6719, 0.1031, 0.7775], ["O", 0.0144, 0.1222, 0.8766], ["O", 0.4296, 0.5976, 0.7094], ["O", 0.7369, 0.5151, 0.8378], ["O", 0.833, 0.0458, 0.2905], ["O", 0.5558, 0.503, 0.4066], ["N", 0.2639, 0.6321, 0.3279], ["O", 0.906, 0.9909, 0.4867], ["O", 0.4767, 0.1691, 0.0696], ["O", 0.233, 0.5972, 0.5504], ["Si", 0.3294, 0.3431, 0.5252], ["Al", 0.0484, 0.8581, 0.8657], ["O", 0.5392, 0.7474, 0.8551], ["Al", 0.0218, 0.0469, 0.0201], ["Al", 0.816, 0.3292, 0.3732], ["Si", 0.7249, 0.473, 0.9706], ["O", 0.3675, 0.0446, 0.7359], ["N", 0.003, 0.3298, 0.7553], ["O", 0.6521, 0.5484, 0.6212], ["N", 0.9272, 0.6671, 0.1558], ["Al", 0.6068, 0.108, 0.0405], ["N", 0.0745, 0.7142, 0.9168], ["O", 0.6869, 0.8174, 0.4689], ["O", 0.9056, 0.2669, 0.2686], ["O", 0.4135, 0.9109, 0.926], ["N", 0.8161, 0.2097, 0.4789], ["N", 0.3078, 0.8049, 0.1329], ["O", 0.6483, 0.9706, 0.8055], ["O", 0.219, 0.3851, 0.6041], ["Al", 0.0019, 0.7323, 0.2839], ["O", 0.5919, 0.8848, 0.2879], ["N", 0.3045, 0.732, 0.8598], ["N", 0.4459, 0.54, 0.2055], ["Al", 0.6656, 0.1913, 0.5322], ["Al", 0.3245, 0.1907, 0.7454], ["O", 0.5154, 0.7404, 0.0911], ["O", 0.0904, 0.1493, 0.3788], ["Al", 0.4507, 0.0731, 0.61], ["O", 0.0921, 0.8009, 0.1751], ["O", 0.1283, 0.247, 0.1947], ["N", 0.3738, 0.2185, 0.5901], ["N", 0.6585, 0.1809, 0.904], ["Si", 0.1743, 0.6654, 0.824], ["Al", 0.1712, 0.3403, 0.0905], ["Al", 0.5926, 0.9248, 0.4363], ["O", 0.583, 0.3081, 0.5148], ["Si", 0.4028, 0.2384, 0.1593], ["O", 0.8731, 0.7981, 0.3557], ["Al", 0.3448, 0.4842, 0.0932], ["Al", 0.3208, 0.9156, 0.8049], ["Al", 0.1901, 0.1084, 0.2377], ["N", 0.1471, 0.0215, 0.1093], ["N", 0.5905, 0.1444, 0.6641], ["N", 0.3361, 0.3989, 0.3871], ["Si", 0.1986, 0.8959, 0.1677], ["Al", 0.2105, 0.4836, 0.3192], ["O", 0.1721, 0.9241, 0.8014], ["N", 0.8455, 0.471, 0.4262], ["Al", 0.3007, 0.517, 0.6691], ["N", 0.4481, 0.6903, 0.5], ["N", 0.2734, 0.8073, 0.4937], ["O", 0.723, 0.6371, 0.2863], ["Si", 0.4586, 0.4445, 0.3202], ["O", 0.2319, 0.963, 0.2927], ["Al", 0.0933, 0.4367, 0.6911], ["Si", 0.0779, 0.2543, 0.8516], ["O", 0.4039, 0.8245, 0.6942], ["O", 0.4035, 0.5843, 0.0], ["Si", 0.7855, 0.6625, 0.1531], ["Al", 0.1005, 0.8845, 0.6607], ["O", 0.789, 0.3715, 0.6605], ["O", 0.6078, 0.9556, 0.0343], ["Al", 0.5533, 0.3096, 0.8881], ["Si", 0.3068, 0.6732, 0.4567], ["Si", 0.9478, 0.859, 0.4552], ["O", 0.5943, 0.379, 0.7556], ["N", 0.7031, 0.197, 0.1294], ["O", 0.0195, 0.5243, 0.5836], ["O", 0.0274, 0.6367, 0.4085], ["O", 0.4328, 0.27, 0.8091]]}, "structure_after_r2scan": {"lattice_angstrom": [[11.9, -0.058, -0.334], [-0.058, 11.792, 0.073], [-0.334, 0.073, 11.41]], "sites_fractional": [["O", 0.9786, 0.1393, 0.6338], ["Si", 0.9915, 0.5146, 0.4318], ["O", 0.7112, 0.3811, 0.2862], ["Al", 0.9304, 0.0483, 0.7409], ["O", 0.9087, 0.1338, 0.0607], ["O", 0.1424, 0.7358, 0.7036], ["O", 0.9771, 0.8993, 0.9904], ["O", 0.9746, 0.9102, 0.7495], ["Al", 0.709, 0.5057, 0.3782], ["Al", 0.5583, 0.8984, 0.891], ["O", 0.1788, 0.1902, 0.7392], ["O", 0.3309, 0.317, 0.0814], ["N", 0.6027, 0.3945, 0.0186], ["O", 0.2046, 0.467, 0.1328], ["Si", 0.6928, 0.4504, 0.7175], ["O", 0.0371, 0.886, 0.375], ["Al", 0.5882, 0.8463, 0.1456], ["O", 0.1281, 0.2813, 0.9506], ["Al", 0.1159, 0.1372, 0.5841], ["Al", 0.5416, 0.5566, 0.0599], ["Al", 0.855, 0.149, 0.203], ["Al", 0.0691, 0.2873, 0.3337], ["Si", 0.3944, 0.8315, 0.5462], ["Al", 0.883, 0.2611, 0.649], ["Al", 0.3721, 0.687, 0.2073], ["Al", 0.3678, 0.8012, 0.004], ["N", 0.1547, 0.9932, 0.5729], ["Al", 0.513, 0.5726, 0.5573], ["Si", 0.4219, 0.7125, 0.7919], ["Al", 0.7118, 0.7804, 0.3412], ["O", 0.6702, 0.0567, 0.4458], ["N", 0.0812, 0.4382, 0.3552], ["O", 0.4194, 0.4427, 0.5858], ["O", 0.0, 0.794, 0.5673], ["Al", 0.7917, 0.2288, 0.9988], ["O", 0.3478, 0.1512, 0.2419], ["O", 0.5021, 0.3218, 0.2397], ["O", 0.8014, 0.1198, 0.7397], ["N", 0.7008, 0.5826, 0.062], ["Al", 0.1745, 0.9286, 0.4354], ["Si", 0.8099, 0.0722, 0.4378], ["N", 0.4618, 0.954, 0.5171], ["N", 0.193, 0.5304, 0.7797], ["O", 0.7229, 0.7918, 0.1685], ["Al", 0.513, 0.3048, 0.6253], ["Al", 0.6381, 0.3199, 0.1646], ["Al", 0.0075, 0.7473, 0.0555], ["Al", 0.0974, 0.6715, 0.5626], ["O", 0.8269, 0.3722, 0.0026], ["Si", 0.6674, 0.1058, 0.7736], ["O", 0.0114, 0.1138, 0.8653], ["O", 0.4283, 0.6032, 0.7102], ["O", 0.7317, 0.5064, 0.8425], ["O", 0.8465, 0.0451, 0.3084], ["O", 0.5546, 0.5086, 0.4023], ["N", 0.2728, 0.6336, 0.3103], ["O", 0.8726, 0.9735, 0.519], ["O", 0.4936, 0.1712, 0.0758], ["O", 0.2371, 0.6024, 0.544], ["Si", 0.3204, 0.3509, 0.516], ["Al", 0.0559, 0.8561, 0.8731], ["O", 0.5394, 0.7547, 0.8562], ["Al", 0.0192, 0.0448, 0.0135], ["Al", 0.8309, 0.3279, 0.3754], ["Si", 0.7271, 0.4659, 0.98], ["O", 0.3701, 0.0549, 0.7304], ["N", 0.0031, 0.3299, 0.7406], ["O", 0.6475, 0.5406, 0.6185], ["N", 0.9156, 0.6787, 0.1579], ["Al", 0.616, 0.1037, 0.0447], ["N", 0.0815, 0.712, 0.9255], ["O", 0.6777, 0.8143, 0.4809], ["O", 0.9246, 0.2601, 0.2837], ["O", 0.4132, 0.9227, 0.9204], ["N", 0.8122, 0.2111, 0.4889], ["N", 0.3052, 0.8186, 0.1404], ["O", 0.6375, 0.9743, 0.7979], ["O", 0.2214, 0.3923, 0.6036], ["Al", 0.9894, 0.7498, 0.2873], ["O", 0.582, 0.8788, 0.2915], ["N", 0.3101, 0.7228, 0.8766], ["N", 0.4419, 0.5335, 0.1927], ["Al", 0.6599, 0.1936, 0.5217], ["Al", 0.3265, 0.1984, 0.7418], ["O", 0.4919, 0.7355, 0.0961], ["O", 0.1235, 0.2086, 0.451], ["Al", 0.4476, 0.0808, 0.6027], ["O", 0.0894, 0.8039, 0.1823], ["O", 0.1374, 0.2391, 0.2057], ["N", 0.3721, 0.228, 0.5847], ["N", 0.66, 0.1797, 0.9042], ["Si", 0.179, 0.6634, 0.8333], ["Al", 0.1765, 0.3247, 0.0857], ["Al", 0.5876, 0.9238, 0.4419], ["O", 0.5776, 0.308, 0.4903], ["Si", 0.4146, 0.2333, 0.1617], ["O", 0.8612, 0.7952, 0.3663], ["Al", 0.3436, 0.4725, 0.0723], ["Al", 0.3196, 0.9295, 0.793], ["Al", 0.2108, 0.1058, 0.2156], ["N", 0.1535, 0.0199, 0.093], ["N", 0.5848, 0.1537, 0.656], ["N", 0.3323, 0.399, 0.3728], ["Si", 0.1932, 0.8973, 0.1695], ["Al", 0.2118, 0.4917, 0.2972], ["O", 0.1765, 0.9233, 0.8134], ["N", 0.8567, 0.4701, 0.4292], ["Al", 0.3018, 0.5204, 0.6697], ["N", 0.4415, 0.7016, 0.4961], ["N", 0.2604, 0.8109, 0.4818], ["O", 0.7215, 0.632, 0.295], ["Si", 0.4571, 0.4435, 0.315], ["O", 0.2182, 0.9738, 0.2969], ["Al", 0.0944, 0.4419, 0.6897], ["Si", 0.078, 0.2365, 0.8253], ["O", 0.3866, 0.8256, 0.6964], ["O", 0.4201, 0.5345, 0.9664], ["Si", 0.7762, 0.663, 0.1583], ["Al", 0.1004, 0.8838, 0.6655], ["O", 0.7752, 0.3571, 0.6707], ["O", 0.6044, 0.9525, 0.0362], ["Al", 0.5464, 0.3049, 0.8918], ["Si", 0.3021, 0.6796, 0.4446], ["Si", 0.9353, 0.8668, 0.4641], ["O", 0.5797, 0.3741, 0.7526], ["N", 0.717, 0.1895, 0.138], ["O", 0.0297, 0.5329, 0.5784], ["O", 0.0324, 0.6502, 0.4038], ["O", 0.4119, 0.2683, 0.8413]]}, "run_times": ["r²SCAN and HSE06 on the channel's crystal in our DFT code (4 atoms): 11 s on 16 vCPUs (Intel Xeon).", "melt, quench and vibrations of the glass with PET-MAD, 6 runs (129 atoms): 1,195 to 3,846 s each on 4 vCPUs (AMD EPYC, Intel Xeon).", "r²SCAN relaxation of the glass in our DFT code, 6 runs (129 atoms): 140 to 285 s each on 16 vCPUs (AMD EPYC, Intel Xeon).", "levels of the glass in our DFT code, once with HSE06 and twice with dielectric-dependent PBE0, 6 runs (129 atoms): 256 to 453 s each on 16 vCPUs (AMD EPYC, Intel Xeon).", "melt and quench of the insulator on the channel with PET-MAD, 10 runs (305 atoms): 853 to 3,348 s each on 16 vCPUs (AMD EPYC, Intel Xeon).", "r²SCAN relaxation of the stack in our DFT code, 10 runs (395 atoms): 332 to 582 s each on 16 vCPUs (AMD EPYC, Intel Xeon)."]}